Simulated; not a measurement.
{"material": "amorphous Si₀.₆Al₀.₄O₁.₈ on 4H-SiC", "family": "amorphous insulators on GaN and silicon carbide", "design": {"channel": "4H-SiC", "host": "Si", "guest": "Al", "share": 0.4, "nitrogen": 0}, "what": "one cell of amorphous Si₀.₆Al₀.₄O₁.₈", "formula": "Al16O72Si24", "method": "Quenched from the melt with the learned potential PET-MAD, which also gave the vibrations, and relaxed with its cell in r²SCAN (our DFT code). The gap with vibrations is from one snapshot, so its difference from the gap at rest is noisy. A gap is at Γ. It passes over one filled level for every 20 anions, and up to as many empty ones that are spread over fewer than ten atoms. The optical permittivity is from r²SCAN in VASP.", "check_against_measurements": {"summary": "Barriers for holes were compared with 18 photoemission values from three groups, mostly of simple oxides on GaN. A change of insulator within one group's values was 0.63 eV off, against 1.03 eV for predicting no change, but among the metal oxides alone it was hardly better than predicting no change. Barriers for electrons failed the same check (1.6 eV off, no better than no change), and oxynitrides, the interface's own dipole and the other properties are unchecked.", "properties": {"barrier for holes": {"bar": "missed, with an error in a change of 0.63 eV, where 0.5 was allowed and predicting no change gives 1.03", "least_change_taken_as_resolved": "0.65 eV"}}, "failed": {"barrier for electrons": "an error in a change of 1.63 eV, against a bar of 0.50 and 1.60 for predicting no change"}}, "known_limit": "Against 12 measured cases on GaN and SiC, ten of this method's conduction edges were within about 0.8 eV, as often high as low. MgO's was about 3 eV too low, and that of an oxide of Al and Ti 1.5 eV too high. So a change in the barrier for electrons between insulators was no better than predicting none.", "caveats": ["By our own rule, a cell is partly crystallised if its cations' strongest Bragg peak is over half a perfect crystal's. Glassy ones have 0.15 to 0.4 of it, and some lie between.", "The hybrid's gaps of these glasses can miss those of real films by about 2 eV either way. Silica's is 9.9 eV against a measured 8.9 (Afanas'ev and Stesmans, 2000), and MgO's barriers on GaN are 2.3 eV for holes and 0.1 for electrons, against a measured 1.2 and 2.8 (Supardan and colleagues, 2019)."], "quench_ps": 13.8, "partly_crystallised": false, "density_g_cm3": 2.361, "optical_permittivity_zz": 2.245, "gap_ev": {"r2scan": 5.086, "hse06": 6.182, "dielectric_dependent_pbe0": 8.949, "dielectric_dependent_pbe0_with_vibrations": 8.727}, "cations": {"Al": {"anions_around": 4.0, "median_bond_angstrom": 1.781}, "Si": {"anions_around": 4.0, "median_bond_angstrom": 1.618}}, "largest_force_left_ev_angstrom": 0.038, "structure_from_learned_potential": {"lattice_angstrom": [[11.677, 0.0, 0.0], [0.0, 11.677, 0.0], [0.0, 0.0, 11.677]], "sites_fractional": [["O", 0.9845, 0.7327, 0.498], ["O", 0.4902, 0.7254, 0.4491], ["O", 0.5037, 0.0993, 0.9692], ["Si", 0.8727, 0.1741, 0.8307], ["O", 0.1962, 0.4585, 0.9445], ["Si", 0.1414, 0.9317, 0.0147], ["Si", 0.7284, 0.3355, 0.9893], ["O", 0.6218, 0.8774, 0.5435], ["Si", 0.4691, 0.2357, 0.3051], ["O", 0.9634, 0.4442, 0.8654], ["O", 0.1529, 0.7686, 0.6431], ["O", 0.6068, 0.2892, 0.0386], ["O", 0.9519, 0.3244, 0.2934], ["O", 0.6663, 0.9491, 0.9697], ["O", 0.8268, 0.5281, 0.473], ["Si", 0.608, 0.8031, 0.4299], ["Al", 0.2456, 0.1964, 0.0645], ["Si", 0.7633, 0.9306, 0.872], ["O", 0.1218, 0.2935, 0.0456], ["Si", 0.5116, 0.4946, 0.2391], ["O", 0.5705, 0.7324, 0.1444], ["Al", 0.6042, 0.2182, 0.5651], ["Al", 0.7388, 0.5824, 0.3719], ["Si", 0.5302, 0.6461, 0.0418], ["O", 0.957, 0.7195, 0.2316], ["O", 0.0033, 0.537, 0.6414], ["O", 0.9304, 0.1296, 0.1346], ["O", 0.0017, 0.3418, 0.5241], ["Al", 0.025, 0.1679, 0.0355], ["O", 0.8421, 0.9021, 0.1467], ["O", 0.5489, 0.3361, 0.6262], ["O", 0.0362, 0.5307, 0.1243], ["Al", 0.9439, 0.5631, 0.7838], ["O", 0.15, 0.2677, 0.3763], ["O", 0.7515, 0.2257, 0.5005], ["O", 0.6253, 0.5203, 0.3065], ["Si", 0.5319, 0.9658, 0.9861], ["O", 0.4671, 0.3669, 0.268], ["Al", 0.2974, 0.5702, 0.5695], ["O", 0.8045, 0.6104, 0.7969], ["O", 0.8047, 0.0067, 0.5683], ["Al", 0.9708, 0.8163, 0.8423], ["O", 0.273, 0.7597, 0.8355], ["O", 0.4906, 0.9369, 0.116], ["O", 0.4344, 0.5279, 0.5901], ["Si", 0.9789, 0.584, 0.2354], ["Si", 0.9593, 0.8532, 0.1978], ["Al", 0.0921, 0.4147, 0.6166], ["Al", 0.194, 0.5134, 0.3645], ["O", 0.0522, 0.6763, 0.8283], ["O", 0.5814, 0.8837, 0.3176], ["O", 0.7327, 0.3248, 0.2936], ["Si", 0.0274, 0.8215, 0.5932], ["O", 0.0526, 0.9452, 0.5433], ["Si", 0.4997, 0.4509, 0.6859], ["Si", 0.6827, 0.973, 0.6231], ["O", 0.6139, 0.6498, 0.9319], ["O", 0.1557, 0.365, 0.7484], ["O", 0.6016, 0.0867, 0.6268], ["O", 0.412, 0.5762, 0.2874], ["O", 0.2694, 0.8806, 0.0213], ["O", 0.2219, 0.4583, 0.2302], ["O", 0.1854, 0.0474, 0.3801], ["O", 0.8875, 0.1981, 0.6978], ["Si", 0.4954, 0.2087, 0.0534], ["Al", 0.0488, 0.0095, 0.4153], ["O", 0.5209, 0.5199, 0.1015], ["O", 0.4024, 0.6899, 0.0023], ["O", 0.4978, 0.1668, 0.189], ["O", 0.1514, 0.0765, 0.0197], ["O", 0.9962, 0.2129, 0.8932], ["Si", 0.5074, 0.839, 0.2098], ["O", 0.5745, 0.2108, 0.4002], ["Al", 0.8652, 0.1395, 0.5647], ["O", 0.7745, 0.2465, 0.8952], ["Si", 0.2366, 0.1646, 0.3367], ["O", 0.3842, 0.794, 0.2651], ["O", 0.0737, 0.8802, 0.124], ["Si", 0.0163, 0.274, 0.4072], ["O", 0.8499, 0.0423, 0.8637], ["O", 0.965, 0.9495, 0.3051], ["O", 0.8235, 0.3501, 0.0934], ["O", 0.6038, 0.5241, 0.7419], ["Si", 0.6858, 0.5628, 0.8468], ["O", 0.3637, 0.1968, 0.3849], ["O", 0.4066, 0.421, 0.7856], ["Al", 0.2681, 0.455, 0.8114], ["O", 0.755, 0.0982, 0.3036], ["Si", 0.175, 0.7013, 0.7602], ["O", 0.8492, 0.5207, 0.246], ["O", 0.2509, 0.1654, 0.203], ["O", 0.4565, 0.8851, 0.9008], ["O", 0.0444, 0.5557, 0.3598], ["O", 0.3706, 0.2609, 0.022], ["Si", 0.3514, 0.8032, 0.9401], ["Al", 0.954, 0.5894, 0.5036], ["Si", 0.8411, 0.3778, 0.2271], ["Al", 0.0752, 0.3558, 0.8855], ["O", 0.2771, 0.6444, 0.4307], ["Al", 0.1586, 0.4485, 0.0966], ["O", 0.709, 0.4561, 0.9317], ["O", 0.9676, 0.1441, 0.4437], ["O", 0.0774, 0.9022, 0.899], ["O", 0.6956, 0.9212, 0.7512], ["O", 0.2384, 0.5801, 0.7173], ["Si", 0.7133, 0.2098, 0.3655], ["Al", 0.8545, 0.0344, 0.2159], ["O", 0.7143, 0.7243, 0.3986], ["O", 0.1989, 0.4667, 0.5152], ["Si", 0.3921, 0.6911, 0.3589], ["O", 0.8416, 0.8255, 0.9097], ["O", 0.9433, 0.8304, 0.6998]]}, "structure_after_r2scan": {"lattice_angstrom": [[11.758, -0.173, 0.121], [-0.173, 11.857, -0.114], [0.121, -0.114, 11.393]], "sites_fractional": [["O", 0.996, 0.7391, 0.4822], ["O", 0.4828, 0.737, 0.4642], ["O", 0.5108, 0.0984, 0.9701], ["Si", 0.8741, 0.1805, 0.836], ["O", 0.1795, 0.4348, 0.9385], ["Si", 0.1393, 0.9329, 0.006], ["Si", 0.7257, 0.3414, 0.9834], ["O", 0.6236, 0.8821, 0.5535], ["Si", 0.4736, 0.2422, 0.3108], ["O", 0.95, 0.4457, 0.8406], ["O", 0.1515, 0.7692, 0.6429], ["O", 0.6029, 0.2961, 0.0325], ["O", 0.9524, 0.3209, 0.2822], ["O", 0.6681, 0.9509, 0.9836], ["O", 0.8257, 0.5449, 0.4684], ["Si", 0.6034, 0.8085, 0.4375], ["Al", 0.2484, 0.183, 0.0765], ["Si", 0.7677, 0.9391, 0.884], ["O", 0.1317, 0.2783, 0.0849], ["Si", 0.5131, 0.4977, 0.2386], ["O", 0.5668, 0.738, 0.145], ["Al", 0.6058, 0.2182, 0.5727], ["Al", 0.7368, 0.5906, 0.367], ["Si", 0.5224, 0.6513, 0.0417], ["O", 0.9612, 0.7133, 0.2235], ["O", 0.0041, 0.5428, 0.6263], ["O", 0.932, 0.1197, 0.1401], ["O", 0.0019, 0.3391, 0.5089], ["Al", 0.0293, 0.1697, 0.0449], ["O", 0.8387, 0.8922, 0.1621], ["O", 0.5437, 0.3327, 0.6302], ["O", 0.0415, 0.5198, 0.1171], ["Al", 0.9375, 0.5692, 0.7702], ["O", 0.1491, 0.2543, 0.3496], ["O", 0.7536, 0.2272, 0.5058], ["O", 0.6364, 0.5211, 0.2871], ["Si", 0.5335, 0.9676, 0.9909], ["O", 0.4722, 0.3709, 0.2729], ["Al", 0.2997, 0.5638, 0.5679], ["O", 0.8008, 0.6157, 0.7932], ["O", 0.807, 0.0127, 0.5698], ["Al", 0.9693, 0.812, 0.8409], ["O", 0.2756, 0.7582, 0.8317], ["O", 0.4853, 0.9388, 0.1222], ["O", 0.4334, 0.5201, 0.588], ["Si", 0.9823, 0.5797, 0.2268], ["Si", 0.9596, 0.848, 0.2], ["Al", 0.0858, 0.4193, 0.6012], ["Al", 0.1959, 0.521, 0.3596], ["O", 0.0502, 0.6738, 0.8291], ["O", 0.5771, 0.8874, 0.3247], ["O", 0.7347, 0.3215, 0.2954], ["Si", 0.0292, 0.819, 0.5917], ["O", 0.047, 0.9475, 0.558], ["Si", 0.495, 0.4476, 0.6873], ["Si", 0.6863, 0.9797, 0.6306], ["O", 0.6099, 0.6516, 0.931], ["O", 0.1466, 0.3669, 0.7302], ["O", 0.6075, 0.0906, 0.6372], ["O", 0.4243, 0.5773, 0.3065], ["O", 0.2667, 0.8862, 0.0164], ["O", 0.2309, 0.4662, 0.2251], ["O", 0.1914, 0.0486, 0.4068], ["O", 0.903, 0.1968, 0.7003], ["Si", 0.4973, 0.2085, 0.0544], ["Al", 0.0517, 0.0082, 0.4256], ["O", 0.5056, 0.5269, 0.0994], ["O", 0.3982, 0.6972, 0.0033], ["O", 0.5073, 0.1725, 0.1931], ["O", 0.1474, 0.0749, 0.0135], ["O", 0.993, 0.2278, 0.9062], ["Si", 0.5043, 0.8417, 0.2143], ["O", 0.5757, 0.2125, 0.4068], ["Al", 0.8678, 0.1445, 0.5634], ["O", 0.7695, 0.2549, 0.8824], ["Si", 0.2427, 0.1533, 0.3381], ["O", 0.3825, 0.7905, 0.2699], ["O", 0.0668, 0.8777, 0.1135], ["Si", 0.0191, 0.2669, 0.3912], ["O", 0.8522, 0.0536, 0.8798], ["O", 0.9739, 0.9448, 0.3097], ["O", 0.8218, 0.3469, 0.0868], ["O", 0.6001, 0.52, 0.7434], ["Si", 0.6832, 0.565, 0.8468], ["O", 0.3627, 0.2063, 0.3874], ["O", 0.397, 0.4209, 0.7874], ["Al", 0.258, 0.4497, 0.8043], ["O", 0.7551, 0.0957, 0.3091], ["Si", 0.1738, 0.7008, 0.7591], ["O", 0.8546, 0.5157, 0.2409], ["O", 0.2673, 0.1197, 0.2051], ["O", 0.4602, 0.8868, 0.9006], ["O", 0.047, 0.5571, 0.3538], ["O", 0.3712, 0.2517, 0.0293], ["Si", 0.3511, 0.8073, 0.9387], ["Al", 0.9574, 0.5992, 0.4906], ["Si", 0.8417, 0.3756, 0.2235], ["Al", 0.0587, 0.3626, 0.8628], ["O", 0.2751, 0.647, 0.4363], ["Al", 0.1579, 0.4307, 0.0995], ["O", 0.7106, 0.4639, 0.9346], ["O", 0.9689, 0.1407, 0.4375], ["O", 0.0818, 0.8991, 0.8848], ["O", 0.702, 0.9313, 0.7608], ["O", 0.2335, 0.5787, 0.7158], ["Si", 0.7141, 0.2085, 0.3679], ["Al", 0.8573, 0.0265, 0.2261], ["O", 0.7027, 0.727, 0.3985], ["O", 0.2008, 0.464, 0.5056], ["Si", 0.3927, 0.6945, 0.368], ["O", 0.8456, 0.8372, 0.9157], ["O", 0.9369, 0.8059, 0.6955]]}, "run_times": ["r²SCAN and HSE06 on the channel's crystal in our DFT code (8 atoms): 8 s on 16 vCPUs (Intel Xeon).", "melt, quench and vibrations of the glass with PET-MAD, 6 runs (112 atoms): 2,626 to 3,510 s each on 4 vCPUs (AMD EPYC).", "r²SCAN relaxation of the glass in our DFT code, 6 runs (112 atoms): 91 to 248 s each on 16 vCPUs (AMD EPYC, Intel Xeon).", "levels of the glass in our DFT code, once with HSE06 and twice with dielectric-dependent PBE0, 6 runs (112 atoms): 170 to 353 s each on 16 vCPUs (AMD EPYC, Intel Xeon).", "melt and quench of the insulator on the channel with PET-MAD, 10 runs (292 atoms): 767 to 2,076 s each on 16 vCPUs (AMD EPYC, Intel Xeon).", "r²SCAN relaxation of the stack in our DFT code, 10 runs (388 atoms): 152 to 309 s each on 16 vCPUs (AMD EPYC)."]}